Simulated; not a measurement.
{"formula": "MgV3O9", "space_group": "C2/c", "property": "magnetocrystalline anisotropy and orbital moments", "method": {"name": "r²SCAN with spin–orbit coupling, by second variation with a local stand-in for r²SCAN's exchange–correlation kernel in the spins' response", "program": "dft", "known_error": "Our tests hardly cover such a crystal, and so don't give its error."}, "notes": ["These values belong to the calculated collinear order, which may well not be the real one, and another order would have others.", "The finest k-mesh has 800 points, with 223 empty bands and a smearing of 0.1 eV.", "The anisotropy is for 0 K, and includes the dipolar energy.", "An element's sites are numbered as they come in the structure.", "The remaining notes are on the crystal's structure and ground state.", "Where the moments lie on non-metals, the gap in r²SCAN can be far narrower than a hybrid functional's.", "r²SCAN can choose the wrong magnetic order, or give one to a crystal that really has none."], "caution": "Some of these results are doubtful; see the notes after them.", "structure": {"cell": {"a": 14.189, "b": 7.21, "c": 10.144, "beta": 127.15}, "sites": [["Mg", "4c", 0.25, 0.25, 0], ["V", "4e", 0, 0.4643, 0.25], ["V", "8f", 0.1231, 0.1031, 0.1823], ["O", "4a", 0, 0, 0], ["O", "8f", 0.0748, 0.3264, 0.2007], ["O", "8f", 0.0932, 0.3878, 0.9023], ["O", "8f", 0.1688, 0.0266, 0.8451], ["O", "8f", 0.2313, 0.131, 0.1689]], "relaxed_in": "r²SCAN", "starting_structure": "a calculated one from the Alexandria database"}, "values": {"anisotropy_constant_MJ_per_m3": 0.0017, "anisotropy_energy_meV_per_magnetic_atom": 0.0011, "easy_axis": "[104]", "hard_axis": "[1 0 0.46]", "direction_is_clear_of_the_known_error": false, "spin_magnetisation_T": 0.06}, "ground_state": {"method": "r²SCAN", "program": "dft", "energy_above_hull_meV_per_atom": 130, "magnetic_order": "ferromagnetic", "kind_of_order_is_decided_in_this_method": false}, "notes_on_the_results": {"notes": ["These values may be far off, even in sign, since it is an insulator in which O's moment isn't that of a d shell.", "Spin–orbit coupling is added to the collinear state by second variation. In r²SCAN the spin moments within atomic spheres are V1 −0.10, O3 0.32, O4 0.10, O5 0.04 μB. Without spin–orbit coupling, and on a rough k-mesh, the gap is about 0.1 eV.", "The easiest direction comes out as [104]. Spins along b cost 0.0011 meV per magnetic atom more, and along [1 0 0.46], the hardest, 0.0012. The barrier between the first two is K = 0.0017 MJ/m³. K is less than semilocal functionals usually miss by in an insulator, so which direction is easier isn't settled.", "In meV per magnetic atom, the energy along b less that along [104] is made of +0.0008 from spin–orbit coupling in second variation and +0.0003 from the dipolar fields of every atom's moment, an anion's too (without a sample's shape). Half the change in each element's spin–orbit energy is Mg +0.0000, V +0.0001, O +0.0007. That splits what two elements cause together equally between them, and would add up to the first part if second order were exact.", "Orbital moments within atomic spheres are all under 0.002 μB.", "The anisotropy field 2|K|/M would be 0.075 T and the hardness 0.82, but no field, magnetic hardness or energy product is given as a value, since K's sign isn't settled.", "The DFT code's own check of how the spins respond is poor here, so second variation may be far off a self-consistent result.", "The remaining notes are on the crystal's structure and ground state.", "The magnetic order is undecided, since the lowest states are too close to rank with confidence."]}, "run_times": {"this_property": ["r²SCAN single point with force-theorem magnetic anisotropy, 2 runs (26 atoms, 100 k-points, spin-polarised): 1.9 min and 6.9 min (800-point k-mesh for the non-self-consistent bands) on 16 vCPUs (AMD EPYC).", "pymatgen, Ewald sums of magnetic dipoles: 2 s on 4 vCPUs (AMD EPYC).", "Together these used 2.4 vCPU-hours."]}}